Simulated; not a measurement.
{"formula": "ZrSiS", "space_group": "P4/nmm", "property": "relaxed structure and ground state", "method": {"name": "rev-vdW-DF2", "program": "VASP 6.6.1", "in_general": "The crystal is relaxed with density functional theory in VASP, a plane-wave PAW code, using rev-vdW-DF2, a nonlocal van der Waals functional, with spin. DFT starts from a learned potential's guess (PET-MAD or PET-OMat) where that lies near the starting structure, and from the starting structure too where the guess goes far. A few collinear magnetic orders are tried wherever a moment survives, and the relaxation keeps the starting symmetry unless such an order lowers it. All this is at 0 K, for perfectly ordered crystals, without zero-point energy, spin–orbit coupling or a Hubbard U. VASP gives the energies, forces and stresses, and our own optimiser moves the atoms and the cell, with the stress corrected for the finite cutoff."}, "values": {"volume_Å3_per_atom": 16.96, "density_g_per_cm3": 4.94, "formation_energy_eV_per_atom": -1.316, "band_gap_eV": 0.0, "magnetic_order": "none"}, "structure": {"origin_choice": 2, "cell": {"a": 3.55, "c": 8.073}, "sites": [["Zr", "2c", 0.25, 0.25, 0.2704], ["Si", "2a", 0.75, 0.25, 0], ["S", "2c", 0.25, 0.25, 0.621]], "relaxed_in": "rev-vdW-DF2", "starting_structure": "a measured one from the Crystallography Open Database", "before_relaxation": {"space_group": "P4/nmm", "origin_choice": 2, "cell": {"a": 3.55, "c": 8.07}, "sites": [["Zr", "2c", 0.25, 0.25, 0.271], ["Si", "2a", 0.75, 0.25, 0], ["S", "2c", 0.25, 0.25, 0.622]]}}, "measured": ["Measured at an unlisted temperature: a = 3.550 Å and c = 8.070 Å (Onken et al., Zeitschrift für anorganische und allgemeine Chemie 333, 267, 1964; COD 1538429). The relaxed volume is the same. In the measured cell, the relaxed fractional coordinates put every atom within 0.01 Å of its measured place."], "notes_on_the_results": {"notes": ["Relaxed ZrSiS: space group P4/nmm, 6 atoms in the primitive cell, 16.96 Å³ per atom, 4.94 g/cm³", "Neighbours: Zr has 5 S (4 at 2.66 and 1 at 2.83 Å), 4 Si at 2.81 Å and 4 Zr at 3.55 Å. Si has 4 Si at 2.51 Å and 4 Zr at 2.81 Å. S has 5 Zr (4 at 2.66 and 1 at 2.83 Å) [SZr₅ square pyramid].", "Formation energy: −1.316 eV per atom, from hcp Zr (space group P6_3/mmc), Si (space group Fd-3m) and orthorhombic S₈ (space group Fddd).", "Magnetism: no moments. No lower state came from starting with parallel spins.", "Band gap (rev-vdW-DF2): none, as the valence and conduction bands overlap, by at least 0.43 eV. The density of states at the Fermi level, averaged over about 0.1 eV, is 0.12 per eV per atom."]}, "run_times": {"this_calculation": ["VASP, rev-vdW-DF2 single point, 4 runs (6 atoms): from 23 s (75 k-points, spin-polarised, light settings) to 46 s (256 k-points, spin-polarised, light settings) on 16 vCPUs, summing to 2.4 min.", "The learned potential PET-OMat, finite-difference Hessian to precondition DFT's relaxation (6 atoms): 11 s on 4 vCPUs (AMD EPYC).", "VASP, rev-vdW-DF2 relaxation (6 atoms, 196 k-points, 4 steps): 98 s on 16 vCPUs (Intel Xeon).", "VASP, rev-vdW-DF2 single point with band energies (6 atoms, 432 k-points, bands at 481 k-points): 1.8 min on 16 vCPUs (Intel Xeon).", "Together these used 94 vCPU-minutes."]}}